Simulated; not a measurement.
{"formula": "Sc2HfRh4Zn", "space_group": "R-3m", "property": "plasma frequency and Fermi velocity", "method": {"name": "r²SCAN", "program": "The DFT code and BoltzTraP2 26.3.1", "known_error": "In our tests on 28 metals, its plasma frequencies missed the measured ones by 13% in the median and were mostly too high, most of all in the magnets Fe and FeSn, at 1.7 and 2.6 times the measured."}, "notes": ["BoltzTraP2 interpolated the bands from 512 irreducible k-points. The sums over the Fermi surface are at 300 K, without spin–orbit coupling. The plasma frequency is Drude's, unscreened. All electrons are taken to have one mean free path λ, which isn't calculated. Correlations that make electrons heavier are left out."], "values": {"plasma_frequency_eV": 3.26, "rms_fermi_velocity_1e5_m_per_s": 5.25, "resistivity_times_mean_free_path_1e-16_ohm_m2": 26.9, "lowest_plasma_frequency_eV": 3.17, "highest_plasma_frequency_eV": 3.3, "resistivity_times_mean_free_path_along_best_axis_1e-16_ohm_m2": 26.1, "resistivity_times_mean_free_path_along_worst_axis_1e-16_ohm_m2": 28.6}, "structure": {"cell": {"a": 4.475, "c": 21.9}, "sites": [["Sc", "6c", 0, 0, 0.243], ["Hf", "3a", 0, 0, 0], ["Rh", "6c", 0, 0, 0.1226], ["Rh", "6c", 0, 0, 0.3742], ["Zn", "3b", 0, 0, 0.5]], "relaxed_in": "r²SCAN", "starting_structure": "a calculated one from the Alexandria database"}, "ground_state": {"method": "r²SCAN", "program": "dft", "energy_above_hull_meV_per_atom": 21, "magnetic_order": "none"}, "notes_on_the_results": {"notes": ["The plasma frequency is 3.30 eV in the ab plane and 3.17 along c, with a root mean square of 3.26. On their own k-mesh, these sums have 0.23 states per eV and atom at the Fermi level.", "The resistivity times λ is 26.1 × 10⁻¹⁶ Ω m² in the ab plane and 28.6 along c, with a harmonic mean of 26.9."]}, "run_times": {"this_property": ["r²SCAN single point with band energies, 2 runs (8 atoms, 392 k-points): 21 s (bands at 88 k-points) and 26 s (bands at 169 k-points) on 4 vCPUs (AMD EPYC).", "r²SCAN single point with band energies, 3 runs (8 atoms, 392 k-points): from 11 s (bands at 512 k-points) to 14 s (bands at 320 k-points) on 16 vCPUs (AMD EPYC), summing to 37 s.", "BoltzTraP2, band interpolation and Boltzmann transport, 3 runs (8 atoms): from 6 s (3 bands, 88 irreducible k-points) to 9 s (4 bands, 512 irreducible k-points) on 4 vCPUs (AMD EPYC), summing to 21 s.", "Together these used 14 vCPU-minutes."]}}